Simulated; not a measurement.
{"formula": "GaSbO3", "space_group": "Pcca", "property": "electric field gradients and quadrupole couplings", "method": {"name": "r²SCAN", "program": "dft", "known_error": "In our tests on 74 crystals, 83 quadrupole couplings of various elements lay typically 10% from the measured ones, and within 25% four times in five, though small ones can be far off."}, "notes": ["The gradients are for atoms at rest. Vzz is the tensor's principal value of largest size. A coupling is the size of eQVzz/h, for the isotope's tabulated quadrupole moment Q (Stone, IAEA, INDC(NDS)-0833, 2021). A site's number counts its element's sites in the structure's order.", "Spin–orbit coupling is left out, which can move the gradients at and beside Sb. In our tests it moved some heavy elements' by next to nothing, and Bi's in Bi₂Se₃ by over half.", "The remaining notes are on the crystal's structure and ground state.", "The gap in r²SCAN is typically 20 to 30% too narrow, by our tests."], "structure": {"cell": {"a": 5.338, "b": 5.042, "c": 9.947}, "sites": [["Ga", "4d", 0.25, 0, 0.142], ["Sb", "4e", 0.25, 0.5, 0.3973], ["O", "4c", 0, 0.1274, 0.25], ["O", "8f", 0.0929, 0.2726, 0.5441]], "relaxed_in": "r²SCAN", "starting_structure": "a guess, made by putting other elements into another crystal's structure, and relaxing or resizing it with learned potentials"}, "values": {"sites": {"Ga": {"Vzz_1e21_V_per_m2": -3.6, "asymmetry": 0.46, "isotope": "69Ga", "quadrupole_coupling_size_MHz": 14.9, "highest_NQR_line_MHz": 7.71}, "Sb": {"Vzz_1e21_V_per_m2": -34.9, "asymmetry": 0.31, "Vzz_axis": "along c", "isotope": "121Sb", "quadrupole_coupling_size_MHz": 459, "highest_NQR_line_MHz": 135}, "O1": {"Vzz_1e21_V_per_m2": 8.77, "asymmetry": 0.36, "isotope": "17O", "quadrupole_coupling_size_MHz": 5.43, "highest_NQR_line_MHz": 1.59}, "O2": {"Vzz_1e21_V_per_m2": -8.88, "asymmetry": 0.43, "isotope": "17O", "quadrupole_coupling_size_MHz": 5.5, "highest_NQR_line_MHz": 1.59}}}, "ground_state": {"method": "r²SCAN", "program": "dft", "energy_above_hull_meV_per_atom": 66, "magnetic_order": "none"}, "notes_on_the_results": {"notes": ["By Löwdin's projections, Sb's p orbital along the axis of Vzz holds 0.77 electrons, and the two across it 0.51 each on average. These counts move charge from anions to cations, so they compare only between sites with like neighbours, and to about 0.03 electron. In our tests such counts followed large changes of a gradient, but not always those of about 10%."]}, "run_times": {"this_property": ["r²SCAN single point with electric field gradients (20 atoms, 144 k-points): 20 s on 4 vCPUs (AMD EPYC).", "r²SCAN single point (20 atoms, 144 k-points): 35 s on 4 vCPUs (AMD EPYC).", "Together these used 3.7 vCPU-minutes."]}}